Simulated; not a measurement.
{"formula": "C3H6BiN9O", "space_group": "P2_1/c", "property": "spin–orbit splittings at the band edges", "method": {"name": "r²SCAN with spin–orbit coupling", "program": "dft", "known_error": "In our tests on 11 semiconductors with no atom heavier than tellurium, r²SCAN's split-off energies were typically 5% under the measured ones (in Carrier and Wei, arXiv:cond-mat/0403409), while its gaps are usually too narrow, and its spin splittings have had only one test against measurement (Sakano et al., arXiv:1205.3005)."}, "notes": ["The bands, and so the gap, were made self-consistent with spin–orbit coupling, with no atom moved.", "The crystal has an inversion, which with time reversal keeps every level twofold, so no band's spins are split.", "Coordinates of k are in the reciprocal axes of the conventional cell.", "The remaining notes are on the crystal's structure and ground state.", "r²SCAN makes azides too stable beside N₂. So an azide can seem stable though the real one would release energy by giving off N₂.", "The gap in r²SCAN+rVV10 is typically 20 to 30% too narrow, by our tests.", "With spin–orbit coupling a gap in r²SCAN+rVV10 is usually too narrow, so it needn't be nearer the real one than the gap without."], "caution": "The crystal's structure or ground state is in some doubt; see the notes after the results.", "values": {"r²SCAN_gap_without_the_coupling_eV": 3.02, "r²SCAN_gap_with_the_coupling_eV": 2.47, "valence_top_at": "near k = (0.08, 0, −0.04)", "conduction_bottom_at": "near k = (0, 0, 0.33)", "valence_spin_splitting_meV": 0, "valence_spin_splitting_coefficient_α_eV_Å": 0, "conduction_spin_splitting_meV": 0, "conduction_spin_splitting_coefficient_α_eV_Å": 0}, "structure": {"cell": {"a": 12.708, "b": 11.31, "c": 6.216, "beta": 90.63}, "sites": [["Bi", "4e", 0.1068, 0.1299, 0.3677], ["C", "4e", 0.3448, 0.5466, 0.8868], ["C", "4e", 0.3808, 0.5428, 0.66], ["C", "4e", 0.3943, 0.6349, 0.0354], ["O", "4e", 0.2768, 0.0204, 0.4548], ["N", "4e", 0.0019, 0.2319, 0.068], ["N", "4e", 0.0615, 0.5068, 0.181], ["N", "4e", 0.088, 0.7425, 0.8874], ["N", "4e", 0.1065, 0.4982, 0.3493], ["N", "4e", 0.1516, 0.0083, 0.0111], ["N", "4e", 0.1728, 0.7217, 0.8422], ["N", "4e", 0.209, 0.2295, 0.6627], ["N", "4e", 0.2981, 0.2098, 0.7219], ["N", "4e", 0.3824, 0.1922, 0.779], ["H", "4e", 0.3319, 0.6069, 0.572], ["H", "4e", 0.3394, 0.6588, 0.1615], ["H", "4e", 0.3673, 0.0436, 0.0875], ["H", "4e", 0.4224, 0.7123, 0.9489], ["H", "4e", 0.4624, 0.5713, 0.6469], ["H", "4e", 0.464, 0.5941, 0.1096]], "relaxed_in": "r²SCAN+rVV10", "starting_structure": "a measured one from the Crystallography Open Database"}, "ground_state": {"method": "r²SCAN+rVV10", "program": "dft", "energy_above_hull_meV_per_atom": 388, "magnetic_order": "none"}, "notes_on_the_results": {"notes": ["Without the coupling, neither edge is a threefold level that lies clear of the other bands, so no split-off energy is given.", "The remaining notes are on the crystal's structure and ground state.", "The ground state's band edges weren't searched for again with spin–orbit coupling, so its gap with that may be too wide."]}, "run_times": {"this_property": ["r²SCAN single point, 2 runs (80 atoms): 11 s (12 k-points) and 20 s (54 k-points) on 16 vCPUs (AMD EPYC).", "r²SCAN single point with band energies, 3 runs (80 atoms, 12 k-points): from 19 s (bands at 17 k-points) to 47 s (bands at 63 k-points) on 16 vCPUs (AMD EPYC), summing to 91 s.", "r²SCAN+SOC single point with band energies (80 atoms, 12 k-points, with a search for the band edges over many further k-points): 33 s on 16 vCPUs (AMD EPYC).", "Together these used 41 vCPU-minutes."]}}